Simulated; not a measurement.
{"formula": "LaRhIr2B2", "space_group": "Cmmm", "property": "optical response and colour of a metal", "method": {"name": "r²SCAN", "program": "dft", "known_error": "In our tests on 21 metals, its reflectance near 633 nm missed the measured one by 4 percentage points in the median, but by 19 to 28 in copper, TiN and AuAl₂, and in an earlier test by 38 in VN."}, "notes": ["The spectrum is that of independent particles, without local fields or spin–orbit coupling. The free electrons' damping isn't calculated, but taken as 0.1 eV. The transitions between bands are smeared by 0.1 eV, and their lifetimes, which would smooth peaks and dips, are left out.", "A reflectance is a flat surface's at normal incidence, and the colour is that of its mirror reflection in daylight. They and ε are means over polarisations. The film is free-standing and has that mean ε, and the sunlight is AM1.5G. The sphere is far smaller than the wavelength, and a value for a range is a mean over photon energy.", "r²SCAN misplaces the f levels of La, so the transitions from or to them are unreliable.", "The lowest plasmon is taken as the first energy at which ε₁ rises through zero with an ε₂ under 2, or under 5 if that zero is sharp. The strongest peak of energy loss can lie far higher. Over 8 eV ε₁ often grazes zero, so the plasmon can be many eV wide, and another zero could have counted. Its energy hasn't been tested against measurement."], "structure": {"cell": {"a": 5.535, "b": 9.61, "c": 3.114}, "sites": [["La", "2a", 0, 0, 0], ["Rh", "2c", 0.5, 0, 0.5], ["Ir", "4f", 0.25, 0.25, 0.5], ["B", "4i", 0, 0.333, 0]], "relaxed_in": "r²SCAN", "starting_structure": "a guess, made by putting other elements into another crystal's structure, and relaxing or resizing it with learned potentials"}, "values": {"unscreened_plasma_energy_of_free_electrons_eV": 4.37, "least_unscreened_plasma_energy_over_polarisations_eV": 3.35, "polarisation_of_plasmon_and_onset": "along c", "lowest_plasmon_eV": 13.48, "interband_onset_eV": null, "reflectance_percent": {"450 nm": 44, "550 nm": 50, "633 nm": 56, "650 nm": 56}, "permittivity_at_633_nm": {"ε1": 0.9, "ε2": 23}, "interband_ε2": {"0.5 eV": 28, "0.75 eV": 26, "1 eV": 22, "1.25 eV": 19, "1.5 eV": 26, "2 eV": 21, "3 eV": 15, "5 eV": 9.1}, "colour_CIELAB": {"L*": 77, "a*": 3, "b*": 7, "C*": 7}, "sunlight_absorbed_by_an_opaque_piece_percent": 46, "daylight_through_a_10_nm_film_percent": 26, "width_of_hyperbolic_range_eV": 0.0, "absorption_of_a_small_sphere_in_water_um2_per_um3": {"400 to 700 nm": 14, "700 to 1350 nm": 4.7}, "mean_interband_ε2_from_800_to_2500_nm": 23}, "ground_state": {"method": "r²SCAN", "program": "dft", "energy_above_hull_meV_per_atom": 44, "magnetic_order": "none"}, "notes_on_the_results": {"notes": ["The free electrons' plasma energy is 4.37 eV (3.3 along a, 3.4 along b and 5.9 along c). The plasmon is given for light polarised along c, where the crystal conducts best. That polarisation's ε₁ first rises through zero at 1.40 eV, but with an ε₂ of 16 that is too damped to count as a plasmon. The lowest zero that is sharp, or has little loss, is the plasmon at 13.48 eV.", "Up to 8 eV, the mean ε₂ of the transitions between bands has a local peak of 26 at 1.6 eV. For light polarised along c, the ε₂ of the transitions between bands is already over 1 at 0.3 eV, the lowest energy that is looked at, so no onset is given. A clear window, in which it stays under 1 just above the plasmon, is looked for only where the plasmon lies under 5 eV.", "At 633 nm, by axis, ε is 7.5 + 25i along a, 0.73 + 24i along b and −5.5 + 20i along c. Depending on the polarisation, it reflects 53% along a, 56% along b and 60% along c, a contrast of 6 points by the unrounded values.", "The absorption of a small sphere of it in water has no strong, clear peak between 0.5 and 5 eV, but rises to 45 μm² per μm³ by 5 eV. The sphere's plasmon needs ε₁ near −3.5 and a small ε₂.", "From 6.40 eV to 7.50 eV, ε₁ is negative for one polarisation and positive for another, and that is the widest of several such stretches. But to count as hyperbolic it has to be larger in size than ε₂ in both, and no such range is 0.05 eV wide. Within that stretch it comes nearest at 6.72 eV, where ε is 1.6 + 9.7i along a, 1.9 + 7.8i along b and −1.3 + 9.0i along c."]}, "run_times": {"this_property": ["r²SCAN single point with independent-particle optics (6 atoms, 720 k-points, 360-point k-mesh for the optics, 90 bands, k·p interpolation between the k-points): 66 s on 4 vCPUs (AMD EPYC)."]}}